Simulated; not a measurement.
{"formula": "CsCu2I3", "space_group": "Cmcm", "property": "the band gap in LAK, TASK, mTASK or HLE17, semilocal stand-ins for a hybrid", "method": {"name": "a meta-GGA made for gaps, starting from the crystal as relaxed in r²SCAN+rVV10", "program": "VASP 6.6.1", "settings": {"functional": "mTASK"}, "run_in": "mTASK", "in_general": "Each meta-GGA is self-consistent on the ground state's structure and magnetic order, without spin–orbit coupling. Against measured gaps, our mean signed errors for s–p semiconductors and for insulators over 4.5 eV were: TASK +0.1 and −0.5 eV, mTASK +0.4 and +0.5, LAK −0.2 and −2.4, HLE17 −0.3 and −1.7, and r²SCAN −0.6 and −2.5. All were low for oxides with empty d shells, and TASK averaged −0.7 in oxides and fluorides. VASP gives the levels, and our own scripts find the band edges. Any check in GPAW calls Libxc through a wrapper of our own for LAK and HLE17, and makes some of its PAW files afresh."}, "values": {"band_gap_in_mTASK_in_eV": 3.51, "excess_of_the_least_direct_gap_over_the_band_gap_in_mTASK_in_eV": 0}, "structure": {"cell": {"a": 10.077, "b": 13.066, "c": 6.178}, "sites": [["Cs", "4c", 0, 0.1625, 0.25], ["Cu", "8e", 0.3709, 0, 0], ["I", "4c", 0, 0.63, 0.25], ["I", "8g", 0.2219, 0.8846, 0.25]], "relaxed_in": "r²SCAN+rVV10", "starting_structure": "a measured one from the Crystallography Open Database"}, "notes_on_the_results": {"notes": ["Band gap in mTASK, by VASP, on the structure that r²SCAN+rVV10 gave: 3.51 eV, direct, at Γ.", "Band gap in r²SCAN+rVV10 itself, by our DFT code in the ground state: 2.35 eV, direct, at Γ."]}, "run_times": {"this_calculation": ["VASP, mTASK ground state and band-edge search (12 atoms, 24 k-points): 9.2 min on 16 vCPUs (AMD EPYC)."]}}